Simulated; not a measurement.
{"material": "amorphous SiO₂/largely crystalline HfO₂ with an oxide layer of 50% Ge and 50% Tl", "family": "dipole layers between amorphous silica and largely crystalline hafnia", "design": {"dopant": "Tl", "codopant": "Ge", "share": 50}, "added_cations_1e14_per_cm2": {"Ge": 3.63, "Tl": 3.63}, "method": "Learned potentials made this structure. NEP89 quenched the two films, and PET-MAD relaxed them, and then, with every mass set to 25 u, melted the middle of the stack at 5000 K, held it at 3200 K for 4.5 ps, cooled it to 1400 K in 9 ps and then to 100 K, and relaxed it. r²SCAN at 500 eV (PAW, Γ point, dipole correction) then relaxed it for up to 12 steps, towards 0.12 eV/Å. Atoms tagged 0 stayed where the potentials put them, and those tagged 2 moved as one body. The undoped stacks' and crystalline oxides' values were calculated beforehand in the DFT code, with the same PAW files. A threshold shift is the vacuum step of a blank, which is the same stack with a layer of HfO₂, less this stack's.", "check_against_measurements": "This method missed its check: for six elements, differences between mean shifts were 0.32 V off, where 0.25 was allowed and predicting no change gives 0.44. That supports a large change's direction, and not its size. The other quantities are unchecked. No measured shift was compared for Ge. No measured shift was compared for Tl.", "limits": "There is no silicon channel, gate metal or fixed charge, and the layer was put at the interface by hand. The potentials have no explicit long-range electrostatics. PET-MAD's energies favour large dipoles more than r²SCAN's do, so it probably exaggerates differences between layers. The slab's free faces can set its gap. The melt's height is fixed by an assumed volume for each oxide, which the added thickness mostly repeats.", "note": "This is one small glass. Its step scatters from glass to glass by 0.6 to 1.2 V, depending on the layer, so only the mean of many is a prediction. A state's shares are as the DFT code divides it among the atoms, and another division would give other shares.", "zero_of_the_shifts": "The blank only adds HfO₂ to HfO₂, which should shift nothing, yet its vacuum step lies 0.26 ± 0.05 V from that of the stack with no layer, for an unknown cause. So the zero of these shifts is unsure by about that much, and those from the blank were mostly more negative than the measured ones.", "threshold_shift_of_all_cells_V": {"mean": -0.809, "standard_error": 0.084, "cells": 128, "mean_from_the_stack_with_no_layer": -0.544}, "r2SCAN": {"vacuum_step_hafnia_less_silica_eV": -0.216, "slab_gap_eV": 3.215, "highest_filled_state_shares": {"O": 0.59, "Si": 0.0, "Hf": 0.03, "Tl": 0.37, "Ge": 0.0}, "lowest_empty_state_shares": {"O": 0.36, "Si": 0.01, "Hf": 0.04, "Tl": 0.5, "Ge": 0.09}, "threshold_shift_V": -0.238, "largest_force_left_eV_per_angstrom": 1.347, "dopants": {"Ge": {"effective_coordination_number": 3.94, "oxygen_bond_angstrom": 1.761, "share_of_its_oxygens_on_Si": 0.33, "share_of_its_oxygens_on_Hf": 0.67}, "Tl": {"effective_coordination_number": 2.89, "oxygen_bond_angstrom": 2.548, "share_of_its_oxygens_on_Si": 0.18, "share_of_its_oxygens_on_Hf": 0.82}}, "Si_O_Si_bridges": 44, "oxygens_on_one_Si": 9, "O_O_bonds": 0}, "structure_from_the_learned_potentials": {"cell_angstrom": [10.5, 10.5, 30.0], "elements": "O O Si Si Si O O O Si O O Si O O Si O Si O Si Si O O O O O Si O Si O O O O Si O Si Si O O Si O O O O Si O O O O O O Si O O Si O O O O O O Si O Si O Si Si O O O Si Si O O O O O O O Hf O O Hf O Hf O Hf Hf O Hf O Hf Hf O O Hf O O O Hf O O O O O O Hf O O Hf O O Hf O O Hf O Hf O Hf O Hf Hf Hf O Hf O Hf O O O Hf O O O O O O O O O Hf O O Hf O Tl O Ge O Ge Ge O O O Tl Tl O Tl Ge O O O", "tags": "111000111001100110111010000111100000001000100111101011110011111010111000221111211121221112211211222122211221112111112111122122111212121122111112111111111111111111", "positions_angstrom": [[6.786, 9.365, 10.965], [9.338, 10.488, 11.452], [0.664, 5.759, 11.465], [5.177, 0.056, 7.211], [10.236, 8.836, 7.596], [8.065, 0.122, 8.91], [2.806, 2.3, 13.046], [3.73, 8.354, 10.335], [6.853, 1.335, 13.939], [1.141, 4.42, 7.99], [4.697, 5.555, 6.03], [1.642, 2.885, 12.09], [8.296, 1.693, 13.203], [2.021, 5.082, 5.625], [1.091, 3.98, 6.424], [0.714, 7.071, 12.456], [6.92, 8.351, 12.301], [6.965, 6.523, 7.173], [9.43, 10.494, 9.832], [4.766, 4.738, 9.785], [1.19, 6.177, 9.967], [5.476, 10.496, 8.773], [8.067, 6.581, 9.604], [4.266, 1.364, 6.811], [8.49, 2.088, 7.181], [3.159, 6.142, 6.156], [2.283, 10.496, 5.84], [5.929, 0.142, 10.357], [1.428, 4.491, 12.153], [1.974, 2.516, 10.539], [5.232, 6.157, 10.435], [9.384, 10.019, 6.8], [2.674, 8.983, 6.354], [4.204, 9.258, 6.931], [2.622, 1.268, 6.824], [8.585, 3.684, 6.837], [8.774, 4.814, 8.017], [2.877, 6.382, 7.743], [1.434, 1.238, 9.757], [6.706, 0.15, 6.604], [2.934, 7.616, 5.472], [1.292, 8.655, 7.185], [10.255, 0.181, 14.004], [8.154, 0.487, 7.332], [1.854, 2.555, 6.245], [7.556, 6.864, 12.0], [3.194, 4.662, 9.593], [7.686, 8.718, 13.66], [5.006, 3.514, 10.788], [9.471, 7.399, 7.404], [6.393, 2.998, 11.441], [7.084, 4.106, 6.246], [6.092, 2.683, 13.015], [9.664, 0.986, 12.719], [6.67, 1.569, 10.678], [5.331, 7.945, 12.461], [10.009, 3.853, 5.991], [5.543, 4.683, 8.394], [4.411, 0.245, 11.167], [9.629, 5.35, 11.35], [8.111, 5.741, 11.001], [3.281, 6.494, 12.149], [3.161, 9.683, 11.073], [2.164, 1.002, 8.383], [4.446, 7.235, 11.31], [2.068, 5.464, 8.806], [10.342, 1.306, 9.512], [1.823, 10.374, 10.553], [5.984, 0.16, 13.205], [8.352, 6.4, 8.036], [6.032, 5.204, 6.92], [10.206, 9.215, 9.177], [9.342, 3.374, 22.884], [1.836, 10.235, 22.265], [2.748, 9.259, 12.597], [3.425, 10.326, 14.971], [2.177, 5.172, 20.599], [10.437, 6.22, 18.741], [3.279, 8.635, 22.713], [7.322, 9.422, 17.526], [7.558, 4.618, 20.837], [7.575, 8.294, 15.644], [9.92, 8.718, 24.528], [5.809, 3.78, 21.499], [1.867, 1.64, 24.19], [3.048, 1.598, 22.527], [0.828, 3.529, 20.361], [5.023, 5.778, 21.66], [4.196, 0.955, 13.648], [4.096, 3.417, 22.679], [8.653, 1.456, 22.679], [0.62, 0.156, 20.548], [2.371, 0.105, 19.157], [6.777, 4.791, 23.424], [5.875, 0.029, 21.604], [2.776, 8.138, 20.683], [9.733, 7.068, 22.642], [7.179, 7.782, 24.455], [5.904, 6.655, 23.503], [4.669, 9.717, 17.381], [9.847, 10.21, 22.388], [1.471, 3.59, 22.39], [1.948, 8.686, 24.343], [9.65, 3.368, 18.814], [5.071, 6.636, 18.987], [0.593, 6.961, 24.103], [1.69, 6.85, 22.405], [2.005, 1.833, 20.813], [6.085, 7.472, 20.476], [10.045, 5.176, 20.953], [1.859, 5.066, 24.413], [3.502, 2.039, 19.223], [4.894, 3.796, 19.617], [5.23, 9.321, 19.981], [6.052, 0.672, 16.972], [2.704, 7.968, 17.454], [8.686, 5.278, 22.644], [7.611, 9.368, 20.707], [8.658, 5.236, 19.229], [5.591, 7.866, 15.523], [8.604, 9.01, 19.043], [2.99, 5.211, 22.704], [0.479, 3.423, 24.084], [4.551, 1.79, 17.63], [8.349, 8.578, 23.05], [9.862, 1.458, 24.372], [3.488, 8.985, 18.946], [8.283, 6.576, 15.965], [4.573, 1.474, 20.87], [7.346, 10.372, 23.048], [0.942, 6.797, 20.409], [9.883, 5.249, 24.425], [10.019, 1.807, 21.042], [5.363, 8.426, 22.266], [7.403, 6.975, 22.04], [9.699, 0.343, 18.924], [3.908, 6.802, 23.765], [4.274, 0.059, 22.951], [7.646, 0.497, 15.316], [0.006, 8.696, 20.053], [3.801, 8.598, 15.895], [6.871, 2.008, 21.823], [7.07, 4.766, 18.057], [0.654, 10.308, 23.978], [7.396, 4.26, 11.14], [0.42, 6.594, 16.272], [9.901, 1.625, 16.524], [9.452, 0.216, 15.557], [0.218, 2.147, 12.367], [5.318, 5.006, 18.318], [9.128, 1.827, 18.129], [9.539, 9.114, 16.194], [7.404, 1.721, 18.023], [1.96, 3.184, 18.705], [5.013, 5.51, 14.527], [7.85, 4.317, 15.673], [5.585, 1.636, 15.119], [2.537, 3.483, 16.248], [2.254, 7.61, 13.061], [2.588, 7.41, 14.713], [7.859, 7.139, 19.356], [4.468, 4.819, 16.844]]}, "structure_after_r2SCAN": {"cell_angstrom": [10.5, 10.5, 30.0], "elements": "O O Si Si Si O O O Si O O Si O O Si O Si O Si Si O O O O O Si O Si O O O O Si O Si Si O O Si O O O O Si O O O O O O Si O O Si O O O O O O Si O Si O Si Si O O O Si Si O O O O O O O Hf O O Hf O Hf O Hf Hf O Hf O Hf Hf O O Hf O O O Hf O O O O O O Hf O O Hf O O Hf O O Hf O Hf O Hf O Hf Hf Hf O Hf O Hf O O O Hf O O O O O O O O O Hf O O Hf O Tl O Ge O Ge Ge O O O Tl Tl O Tl Ge O O O", "tags": "111000111001100110111010000111100000001000100111101011110011111010111000221111211121221112211211222122211221112111112111122122111212121122111112111111111111111111", "positions_angstrom": [[6.716, 9.562, 11.046], [9.395, 10.441, 11.46], [0.654, 5.862, 11.477], [5.177, 0.056, 7.211], [10.236, 8.836, 7.596], [8.065, 0.122, 8.91], [2.372, 2.222, 13.133], [3.639, 8.371, 10.312], [6.416, 1.534, 13.768], [1.141, 4.42, 7.99], [4.697, 5.555, 6.03], [1.362, 2.922, 12.095], [7.868, 1.513, 12.868], [2.021, 5.082, 5.625], [1.091, 3.98, 6.424], [0.739, 7.205, 12.43], [6.836, 8.521, 12.344], [6.965, 6.523, 7.173], [9.427, 10.486, 9.832], [4.742, 4.792, 9.77], [1.197, 6.197, 9.962], [5.476, 10.496, 8.773], [8.038, 6.645, 9.591], [4.266, 1.364, 6.811], [8.49, 2.088, 7.181], [3.159, 6.142, 6.156], [2.283, 10.496, 5.84], [5.857, 0.285, 10.345], [1.329, 4.546, 12.176], [1.822, 2.543, 10.576], [5.165, 6.23, 10.395], [9.384, 10.019, 6.8], [2.674, 8.983, 6.354], [4.204, 9.258, 6.931], [2.622, 1.268, 6.824], [8.585, 3.684, 6.837], [8.774, 4.814, 8.017], [2.877, 6.382, 7.743], [1.385, 1.258, 9.739], [6.706, 0.15, 6.604], [2.934, 7.616, 5.472], [1.292, 8.655, 7.185], [9.911, 0.614, 14.176], [8.154, 0.487, 7.332], [1.854, 2.555, 6.245], [7.631, 7.109, 12.026], [3.179, 4.636, 9.566], [7.414, 8.994, 13.769], [4.962, 3.629, 10.818], [9.471, 7.399, 7.404], [6.357, 3.156, 11.459], [7.084, 4.106, 6.246], [6.044, 2.987, 13.056], [9.393, 1.075, 12.671], [6.57, 1.732, 10.639], [5.292, 7.981, 12.421], [10.009, 3.853, 5.991], [5.543, 4.683, 8.394], [4.298, 0.358, 10.939], [9.602, 5.513, 11.388], [8.09, 5.908, 11.039], [3.243, 6.58, 12.2], [3.132, 9.752, 10.979], [2.164, 1.002, 8.383], [4.382, 7.283, 11.292], [2.068, 5.464, 8.806], [10.3, 1.308, 9.457], [1.734, 10.399, 10.562], [5.459, 0.329, 13.232], [8.352, 6.4, 8.036], [6.032, 5.204, 6.92], [10.206, 9.215, 9.177], [8.706, 4.841, 22.65], [1.2, 11.702, 22.031], [2.828, 9.385, 12.569], [2.741, 10.091, 15.083], [1.614, 6.581, 20.367], [9.863, 7.609, 18.461], [2.643, 10.102, 22.479], [6.628, 10.428, 17.462], [6.936, 6.043, 20.558], [7.029, 9.103, 15.784], [9.285, 10.185, 24.294], [5.226, 5.27, 21.338], [1.231, 3.107, 23.956], [2.412, 3.065, 22.293], [0.143, 4.988, 20.148], [4.408, 7.249, 21.415], [3.578, 0.748, 13.847], [3.46, 4.884, 22.445], [8.018, 2.922, 22.445], [-0.041, 1.625, 20.349], [1.583, 1.58, 18.93], [6.142, 6.258, 23.19], [5.235, 1.495, 21.399], [2.271, 9.59, 20.526], [9.097, 8.535, 22.408], [6.544, 9.248, 24.221], [5.268, 8.122, 23.269], [4.022, 10.449, 17.176], [9.211, 11.677, 22.154], [0.836, 5.057, 22.156], [1.312, 10.153, 24.109], [8.944, 4.71, 18.406], [4.514, 8.087, 18.716], [-0.042, 8.428, 23.869], [1.054, 8.317, 22.171], [1.364, 3.307, 20.58], [5.481, 8.971, 20.252], [9.428, 6.632, 20.642], [1.224, 6.532, 24.179], [2.851, 3.524, 19.045], [4.213, 5.185, 19.449], [4.591, 10.86, 19.738], [5.36, 1.52, 16.954], [1.907, 8.901, 17.907], [8.051, 6.745, 22.41], [6.993, 10.739, 20.482], [8.003, 6.654, 18.854], [5.239, 8.345, 15.713], [8.141, 10.264, 18.863], [2.355, 6.678, 22.47], [-0.157, 4.89, 23.85], [3.89, 2.647, 17.631], [7.714, 10.045, 22.816], [9.227, 2.925, 24.138], [2.78, 10.536, 18.825], [7.981, 7.583, 16.53], [3.888, 2.899, 20.661], [6.711, 11.838, 22.814], [0.516, 8.221, 20.022], [9.247, 6.716, 24.19], [9.375, 3.306, 20.799], [4.728, 9.893, 22.032], [6.755, 8.426, 21.826], [8.972, 1.723, 18.803], [3.273, 8.268, 23.531], [3.639, 1.526, 22.717], [7.211, 1.104, 15.224], [-0.524, 10.104, 19.882], [3.325, 8.652, 16.364], [6.218, 3.465, 21.606], [6.333, 6.03, 17.82], [0.019, 11.775, 23.744], [7.345, 4.445, 11.187], [-0.091, 8.066, 16.173], [9.326, 2.672, 16.295], [8.998, 1.083, 15.615], [-0.152, 2.328, 12.274], [4.669, 6.394, 18.216], [8.445, 3.112, 17.848], [9.022, 10.175, 16.634], [6.764, 2.893, 17.538], [1.272, 4.641, 18.463], [4.684, 5.905, 14.681], [7.763, 5.447, 15.419], [4.887, 1.845, 15.021], [1.477, 5.063, 16.127], [2.254, 7.744, 13.116], [2.563, 7.494, 14.761], [7.261, 8.477, 19.246], [3.645, 6.303, 16.842]]}, "run_times": ["melt and quench of 2 cells with the learned potential PET-MAD, 64 runs (162 atoms): 2,270 to 5,699 s each on 4 vCPUs (AMD EPYC, Intel Xeon).", "r²SCAN relaxation, 128 runs (162 atoms): 89 to 699 s each on 16 vCPUs (AMD EPYC, Intel Xeon).", "HSE06 single point, 4 runs (162 atoms): 408 to 1,136 s each on 16 vCPUs (AMD EPYC, Intel Xeon)."]}